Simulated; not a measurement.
{"formula": "SrP", "space_group": "P-62m", "property": "infrared spectrum", "method": {"name": "r²SCAN+rVV10, from the harmonic vibrations at Γ and the Born charges, with the response to a field in r²SCAN", "program": "dft", "known_error": "In our tests of r²SCAN on 200 measured infrared and Raman lines of 41 crystals, half of the frequencies were within 1.6% and nine in ten within 7%, soft ones worst, but no intensity was compared with a measurement."}, "notes": ["By symmetry, the optical modes are 4A1′ + 5E″, seen in Raman spectra alone; 3A2″, seen in infrared spectra alone; 6E′, seen in both Raman and infrared spectra; and A1″ + 3A2′, seen in neither.", "Only a few kinds of bond are examined in naming a mode's motion, so it may also stretch others.", "The lines are at their harmonic, transverse frequencies. Stability away from Γ wasn't calculated. Intensities are areas, averaged over directions and for a mole of the formula as it's written. A relative one has the largest as 100, and is null where symmetry forbids the line. Brackets give the direction of the field that is absorbed. Only the main shares of the kinetic energy are given."], "caution": "The crystal's structure or ground state is in some doubt; see the notes after the results.", "values": {"infrared_active_lines": 9, "strongest_line_cm-1": 215, "its_intensity_km_per_mol": 203, "total_intensity_km_per_mol": 569, "highest_polar_longitudinal_frequency_cm-1": 276, "lines": [{"frequency_cm-1": 107, "symmetry": "A2′", "relative_intensity": null, "raman_active": false, "kinetic_energy": "Sr 99%"}, {"frequency_cm-1": 109, "symmetry": "E″", "relative_intensity": null, "raman_active": true, "kinetic_energy": "Sr 95%"}, {"frequency_cm-1": 110, "symmetry": "A1′", "relative_intensity": null, "raman_active": true, "kinetic_energy": "Sr 99%"}, {"frequency_cm-1": 111, "symmetry": "E″", "relative_intensity": null, "raman_active": true, "kinetic_energy": "Sr 94%"}, {"frequency_cm-1": 113, "symmetry": "E′ (⊥ c)", "relative_intensity": 3, "raman_active": true, "kinetic_energy": "Sr 98%"}, {"frequency_cm-1": 122, "symmetry": "E′ (⊥ c)", "relative_intensity": 0, "raman_active": true, "kinetic_energy": "Sr 88%"}, {"frequency_cm-1": 128, "symmetry": "E′ (⊥ c)", "relative_intensity": 3, "raman_active": true, "kinetic_energy": "Sr 92%"}, {"frequency_cm-1": 144, "symmetry": "A1″", "relative_intensity": null, "raman_active": false, "kinetic_energy": "P 100%", "motion": "shifts P₂ groups"}, {"frequency_cm-1": 144, "symmetry": "A2″ (∥ c)", "relative_intensity": 0, "raman_active": false, "kinetic_energy": "P 56%, Sr 44%", "motion": "shifts P₂ groups"}, {"frequency_cm-1": 159, "symmetry": "A2′", "relative_intensity": null, "raman_active": false, "kinetic_energy": "Sr 100%"}, {"frequency_cm-1": 160, "symmetry": "A2″ (∥ c)", "relative_intensity": 38, "raman_active": false, "kinetic_energy": "P 51%, Sr 49%"}, {"frequency_cm-1": 160, "symmetry": "A1′", "relative_intensity": null, "raman_active": true, "kinetic_energy": "Sr 100%"}, {"frequency_cm-1": 173, "symmetry": "E″", "relative_intensity": null, "raman_active": true, "kinetic_energy": "P 98%", "motion": "turns P₂ groups"}, {"frequency_cm-1": 180, "symmetry": "A2″ (∥ c)", "relative_intensity": 60, "raman_active": false, "kinetic_energy": "P 67%, Sr 33%", "motion": "shifts P₂ groups"}, {"frequency_cm-1": 204, "symmetry": "E″", "relative_intensity": null, "raman_active": true, "kinetic_energy": "P 96%", "motion": "turns P₂ groups"}, {"frequency_cm-1": 215, "symmetry": "E′ (⊥ c)", "relative_intensity": 100, "raman_active": true, "kinetic_energy": "P 82%, Sr 18%", "motion": "shifts P₂ groups"}, {"frequency_cm-1": 215, "symmetry": "E″", "relative_intensity": null, "raman_active": true, "kinetic_energy": "P 96%", "motion": "turns P₂ groups"}, {"frequency_cm-1": 223, "symmetry": "E′ (⊥ c)", "relative_intensity": 61, "raman_active": true, "kinetic_energy": "P 86%", "motion": "shifts P₂ groups"}, {"frequency_cm-1": 232, "symmetry": "E′ (⊥ c)", "relative_intensity": 15, "raman_active": true, "kinetic_energy": "P 83%, Sr 17%", "motion": "shifts P₂ groups"}, {"frequency_cm-1": 367, "symmetry": "A2′", "relative_intensity": null, "raman_active": false, "kinetic_energy": "P 99%", "motion": "stretches P–P"}, {"frequency_cm-1": 371, "symmetry": "A1′", "relative_intensity": null, "raman_active": true, "kinetic_energy": "P 100%", "motion": "stretches P–P"}, {"frequency_cm-1": 429, "symmetry": "A1′", "relative_intensity": null, "raman_active": true, "kinetic_energy": "P 99%", "motion": "stretches P–P"}]}, "structure": {"cell": {"a": 8.045, "c": 6.025}, "sites": [["Sr", "3f", 0.3049, 0, 0], ["Sr", "3g", 0.6399, 0, 0.5], ["P", "2e", 0, 0, 0.3133], ["P", "4h", "1/3", "2/3", 0.1919]], "relaxed_in": "r²SCAN+rVV10", "starting_structure": "a measured one from the Crystallography Open Database"}, "ground_state": {"method": "r²SCAN+rVV10", "program": "dft", "energy_above_hull_meV_per_atom": 0, "magnetic_order": "none"}, "notes_on_the_results": {"notes": ["The Born charges, as means over directions and each element's atoms, are 2.11 for Sr and −2.11 for P.", "The remaining notes are on the crystal's structure and ground state.", "At its size, the gap in r²SCAN+rVV10 is typically 20 to 40% too narrow, by our tests, and can be under half the real one."]}, "run_times": {"this_property": ["r²SCAN+rVV10 finite-difference Γ-point phonons with their ground state (12 atoms, 80 k-points): 55 s on 16 vCPUs (AMD EPYC).", "r²SCAN DFPT permittivity and Born charges with their ground state (12 atoms, 80 k-points, further k-points of its own for the field's response): 42 s on 16 vCPUs (AMD EPYC).", "Together these used 26 vCPU-minutes."]}}